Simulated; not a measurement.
{"formula": "HfTaVO6", "space_group": "P4_2nm", "property": "refractive index and optical absorption", "method": {"name": "r²SCAN+U by independent particles, moved to HSE06's gap, without excitons, local fields, phonons or spin–orbit coupling", "program": "dft", "known_error": "We have no test on magnets, and in our tests on 54 other crystals with direct gaps over 1.2 eV, it missed the refractive index measured below the gap by 3% on average."}, "notes": ["In a magnet one shift for all transitions is crude, and those within an ion's own shell, which colour many such crystals, are missing.", "The onsets share the error of HSE06's gap. In our tests on seven magnetic oxides of Ti or V, HSE06's gap was 0.9 to 2.2 eV wider than the measured one.", "The remaining notes are on the crystal's structure and ground state.", "In our tests on oxides, the gap in r²SCAN with a U missed measured ones by 0.5 eV on average, and was about as often too wide as too narrow.", "r²SCAN+U can choose the wrong magnetic order, or give one to a crystal that really has none."], "caution": "Some of these results are doubtful; see the notes after them.", "values": {"refractive_index_at_long_wavelengths": 2.12, "electronic_permittivity": 4.51, "refractive_index_at_589_nm": 2.18, "refractive_index_at_589_nm_by_polarisation": {"across c": 2.15, "along c": 2.24}, "birefringence_at_long_wavelengths": 0.087, "birefringence_at_589_nm": 0.089, "abbe_number": 27, "onset_of_direct_absorption_at_1_per_μm_eV": 3.12, "onset_above_band_gap_eV": 0.1, "onset_of_direct_absorption_at_10_per_μm_eV": 4.94, "direct_absorption_at_589_nm_per_μm": 0, "efficiency_of_an_ideal_solar_cell_0.5_μm_thick_by_direct_absorption_percent": 2.2}, "structure": {"cell": {"a": 4.733, "c": 9.319}, "sites": [["Hf", "2a", 0, 0, 0], ["Ta", "2a", 0, 0, 0.3367], ["V", "2a", 0, 0, 0.6696], ["O", "4c", 0.1913, 0.1913, 0.499], ["O", "4c", 0.1979, 0.1979, 0.1763], ["O", "4c", 0.2028, 0.2028, 0.8332]], "relaxed_in": "r²SCAN+U (U = 1 eV on V)", "starting_structure": "a calculated one from the Alexandria database"}, "ground_state": {"method": "r²SCAN+U", "program": "dft", "energy_above_hull_meV_per_atom": 25, "magnetic_order": "antiferromagnetic"}, "notes_on_the_results": {"notes": ["Every transition is moved up by 1.51 eV, which makes the least direct gap 3.03 eV, as in HSE06. That is also its band gap.", "The transition across r²SCAN+U's least direct gap is weak: its Kane energy 2|p|²/m is 0.01 eV, as a mean over polarisations (0.02 across c and 0.00 along c). No transition at that point up to 3.0 eV higher has a mean Kane energy of 1 eV.", "Some polarisation reaches 1 per μm at 3.09 eV, and at 3.24 eV all of them do, a spread of 0.15 eV. By axis, it is first reached at 3.12 eV across c and 3.14 eV along c.", "Up to 10 eV, the mean ε₂, smoothed by 0.1 eV, has peaks of 0.25 at 3.3 eV, 2.3 at 5.4 eV, 6.0 at 7.4 eV and 5.5 at 9.2 eV.", "Sunlight (AM1.5G) offers 1.7 mA/cm² above the band gap of 3.03 eV, of which a film 500 nm thick on a mirror, with no reflection at its front, absorbs 0.9. With only the radiative loss of a perfect absorber with that gap, a film's efficiency would be 2.2%.", "The order of its spins splits polarisations that the given structure makes alike, so the spread of the onsets is unsure, and the birefringence may owe something to that order."]}, "run_times": {"this_property": ["HSE06 single point with band energies (36 atoms, 45 k-points, bands at 7 k-points, spin-polarised): 4.3 min on 32 vCPUs (AMD EPYC).", "r²SCAN+U single point with independent-particle optics, 2 runs (36 atoms, 96 k-points, spin-polarised): 2.5 min (1 k-point for the optics, 109 empty bands) and 60 min (156 empty bands, k·p interpolation between the k-points) on 16 vCPUs (AMD EPYC).", "Together these used 19 vCPU-hours."]}}